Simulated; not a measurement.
{"material": "Zr2Al4C5", "space_group": "R-3m (166)", "method": "Plane-wave PAW DFT in our DFT code, on a perfect, fully ordered crystal, which may really be disordered, or stable only at another pressure or temperature. The main method, r²SCAN, relaxed it at 0 K within its space group, and searched its primitive cell for a lower electronic or magnetic state. Its Fermi surface is in r²SCAN, PBEsol, LAK (the meta-GGA of Lebeda, Aschebrock and Kümmel), HSE06 and r²SCAN with spin–orbit coupling, all from that structure and any moments, with no further search. Spin–orbit coupling is left out unless it's named. The interpolated bands were cut into sheets at a row of energies, for a thermal mean at 295 K, and Chambers's formula was summed over the electrons' semiclassical orbits on them, without magnetic breakdown. Except in any section on phonons, the scattering isn't calculated. Every state is assumed to have either the same mean free path λ or the same relaxation time, whose size then cancels from the weak-field Hall coefficient.", "definitions": "The Hall tensor R is that of E = (R B) × J, and is negative for electrons. Its mean is a third of its trace. The Hall density is 1/|eR|, from that mean, and counts the carriers only for a single round pocket. ρλ is the resistivity times an equal path, and its mean is that of the mean conductivity. The Hall mobility is the size of the mean R over the mean resistivity, so in an anisotropic metal it mixes directions. It's left out where the anisotropy is extreme, or puts it above the mobility for every choice of axes. The ballistic conductance is per area of the named plane. x lies along a, y in the plane of a and b, and z at right angles to both.", "tests": "Our tests, as shares of a Hall tensor's largest component (or of 0.5e-10 m³/C, if that is more), for assumed scattering: in the main method, finer meshes and sheets moved about 4,000 metals' tensors at 0 K by a median 0.3%, about one in 100 by over 10%, and the worst by 56%. Our own sum over the triangles stands in for the orbits where the usual sheets failed, where ρλ differs over tenfold between directions, or where the tensors at 0 and 295 K lie very far apart. In PBEsol, VASP with BoltzTraP2 repeated 131 cells of up to 8 atoms within a median 2.5% for equal paths and 5% for equal times, though a tenth were over about 20% off, and the worst 73%. The finer settings moved the mean transverse magnetoresistance at 100 T nm by a median 0.3% of itself and up to 20%, where it's over 0.001%. HSE06's k-mesh is twice as coarse as the others', and neither it nor the phonons' meshes were tested.", "lab_check": "Our Hall coefficients missed their lab check, which was fixed beforehand for equal paths. In 15 nonmagnetic compounds at room temperature, two of them silicides and none an aluminide, the main method's differed from the measured ones by a median 59%, with one sign wrong, and 5 of 14 elements' signs were wrong too. For equal times the compounds' differed by 57%, with no sign wrong. With the phonons' own scattering they differed by 39%, with no sign wrong, in the 14 that gave a value. Most of the measurements are of films or were read off figures, and three doubtful ones were left out. Other studies of three of our worst misses, which we looked for only afterwards, differ from those used by up to tenfold and lie nearer to ours, so these figures may overstate our errors up to twofold.", "doubts": ["Some of these results are doubtful; see the notes after them."], "with_the_phonons'_scattering": "Its phonons weren't calculated, so its stability is unchecked too.", "Hall_coefficient_at_295_K_for_assumed_scattering_1e-10_m3_C": {"r²SCAN": {"equal_mean_free_paths": {"field along a": 15.8, "field along c": -2.83, "mean": 9.6}, "equal_relaxation_times": {"field along a": 9.17, "field along c": -8.78, "mean": 3.18}}, "PBEsol": {"equal_mean_free_paths": {"field along a": 11.9, "field along c": -0.555, "mean": 7.72}, "equal_relaxation_times": {"field along a": 7.34, "field along c": -5.35, "mean": 3.11}}, "LAK": {"equal_mean_free_paths": {"field along a": 15.9, "field along c": -4.56, "mean": 9.09}, "equal_relaxation_times": {"field along a": 7.53, "field along c": -11.2, "mean": 1.29}}, "HSE06": {"equal_mean_free_paths": {"field along a": 19.3, "field along c": -7.87, "mean": 10.3}, "equal_relaxation_times": {"field along a": 7.14, "field along c": -14.4, "mean": -0.048}}, "r²SCAN with spin–orbit coupling": {"equal_mean_free_paths": {"field along a": 15.7, "field along c": -2.96, "mean": 9.51}, "equal_relaxation_times": {"field along a": 8.71, "field along c": -8.9, "mean": 2.84}}}, "its_mean_for_equal_paths": {"sign": "All 5 methods with a value have it positive, though they share that assumption.", "range_across_methods_1e-10_m3_C": 2.58, "as_percent_of_their_mean_size": 28.0}, "from_that_mean": {"r²SCAN": {"sign": "as of holes", "Hall_density_1e22_per_cm3": 0.65, "Hall_density_per_atom": 0.0782, "Hall_mobility_for_each_nm_of_path_cm2_V_s": 2.41}, "PBEsol": {"sign": "as of holes", "Hall_density_1e22_per_cm3": 0.808, "Hall_density_per_atom": 0.0972, "Hall_mobility_for_each_nm_of_path_cm2_V_s": 2.24}, "LAK": {"sign": "as of holes", "Hall_density_1e22_per_cm3": 0.687, "Hall_density_per_atom": 0.0826, "Hall_mobility_for_each_nm_of_path_cm2_V_s": 2.08}, "HSE06": {"sign": "as of holes", "Hall_density_1e22_per_cm3": 0.608, "Hall_density_per_atom": 0.0731, "Hall_mobility_for_each_nm_of_path_cm2_V_s": 2.02}, "r²SCAN with spin–orbit coupling": {"sign": "as of holes", "Hall_density_1e22_per_cm3": 0.656, "Hall_density_per_atom": 0.0789, "Hall_mobility_for_each_nm_of_path_cm2_V_s": 2.38}}, "by_band_in_r²SCAN_for_equal_paths": {"about": "The bands near the Fermi level, upwards in energy, but for those with next to no part. Two that a screw axis sticks together on a face of the zone count as one.", "bands": [{"percent_of_the_conductivity": 0.0, "part_of_the_mean_Hall_coefficient_1e-10_m3_C": 0.043}, {"percent_of_the_conductivity": 0.4, "part_of_the_mean_Hall_coefficient_1e-10_m3_C": 0.888}, {"percent_of_the_conductivity": 5.0, "part_of_the_mean_Hall_coefficient_1e-10_m3_C": 4.62}, {"percent_of_the_conductivity": 17.2, "part_of_the_mean_Hall_coefficient_1e-10_m3_C": 4.61}, {"percent_of_the_conductivity": 22.5, "part_of_the_mean_Hall_coefficient_1e-10_m3_C": 4.79}, {"percent_of_the_conductivity": 54.9, "part_of_the_mean_Hall_coefficient_1e-10_m3_C": -5.36}]}, "magnetoresistance": {"about": "The rise of the resistivity in a field, in % and to no finer than 0.001, for equal paths. It depends only on the field times the path. A mean is over fields and currents along x, y and z. These values have no lab check.", "transverse_mean": {"r²SCAN": {"100 T nm": 1.7, "1000 T nm": 55.0}, "PBEsol": {"100 T nm": 2.1, "1000 T nm": 62.0}, "LAK": {"100 T nm": 1.6, "1000 T nm": 55.0}, "HSE06": {"100 T nm": 1.4, "1000 T nm": 52.0}, "r²SCAN with spin–orbit coupling": {"100 T nm": 1.6, "1000 T nm": 55.0}}, "longitudinal_mean": {"r²SCAN": {"100 T nm": 0.68, "1000 T nm": 12.0}, "PBEsol": {"100 T nm": 0.72, "1000 T nm": 15.0}, "LAK": {"100 T nm": 0.63, "1000 T nm": 11.0}, "HSE06": {"100 T nm": 0.49, "1000 T nm": 8.5}, "r²SCAN with spin–orbit coupling": {"100 T nm": 0.61, "1000 T nm": 11.0}}, "in_r²SCAN_at_100_T_nm": {"field along x": {"current along x": 0.31, "current along y": 0.54, "current along z": 3.2}, "field along y": {"current along x": 0.55, "current along y": 0.29, "current along z": 3.2}, "field along z": {"current along x": 1.4, "current along y": 1.4, "current along z": 1.5}}}, "Fermi_surface": {"r²SCAN": {"rho_lambda_1e-16_ohm_m2": {"along a": 30.1, "along c": 113.0, "mean": 39.9}, "mean_speed_1e5_m_s": 4.41, "ballistic_conductance_1e15_S_m2": {"(0001)": 0.0973, "(10-10)": 0.221, "(11-20)": 0.223, "(10-11)": 0.22}}, "PBEsol": {"rho_lambda_1e-16_ohm_m2": {"along a": 25.2, "along c": 130.0, "mean": 34.5}, "mean_speed_1e5_m_s": 4.62, "ballistic_conductance_1e15_S_m2": {"(0001)": 0.1, "(10-10)": 0.261, "(11-20)": 0.264, "(10-11)": 0.26}}, "LAK": {"rho_lambda_1e-16_ohm_m2": {"along a": 33.4, "along c": 112.0, "mean": 43.6}, "mean_speed_1e5_m_s": 4.18, "ballistic_conductance_1e15_S_m2": {"(0001)": 0.0939, "(10-10)": 0.2, "(11-20)": 0.202, "(10-11)": 0.2}}, "HSE06": {"rho_lambda_1e-16_ohm_m2": {"along a": 40.8, "along c": 99.9, "mean": 50.8}, "mean_speed_1e5_m_s": 4.36, "ballistic_conductance_1e15_S_m2": {"(0001)": 0.0933, "(10-10)": 0.166, "(11-20)": 0.168, "(10-11)": 0.166}}, "r²SCAN with spin–orbit coupling": {"rho_lambda_1e-16_ohm_m2": {"along a": 30.2, "along c": 115.0, "mean": 40.0}, "mean_speed_1e5_m_s": 4.41, "ballistic_conductance_1e15_S_m2": {"(0001)": 0.0969, "(10-10)": 0.22, "(11-20)": 0.223, "(10-11)": 0.22}}}, "at_0_K": {"Hall_coefficient_1e-10_m3_C": {"r²SCAN": {"equal_mean_free_paths": {"field along a": 14.5, "field along c": -2.98, "mean": 8.65}, "equal_relaxation_times": {"field along a": 9.95, "field along c": -9.38, "mean": 3.5}}, "LAK": {"equal_mean_free_paths": {"field along a": 13.2, "field along c": -4.52, "mean": 7.32}, "equal_relaxation_times": {"field along a": 8.01, "field along c": -11.6, "mean": 1.46}}, "HSE06": {"equal_mean_free_paths": {"field along a": 21.9, "field along c": -7.8, "mean": 12.0}, "equal_relaxation_times": {"field along a": 7.89, "field along c": -14.2, "mean": 0.527}}, "r²SCAN with spin–orbit coupling": {"equal_mean_free_paths": {"field along a": 14.4, "field along c": -3.04, "mean": 8.61}, "equal_relaxation_times": {"field along a": 9.44, "field along c": -9.45, "mean": 3.14}}}, "largest_change_of_a_component_with_finer_meshes_and_sheets_in_r²SCAN": {"equal_mean_free_paths": {"1e-10_m3_C": 0.19, "percent_of_the_largest_component": 1.3}, "equal_relaxation_times": {"1e-10_m3_C": 0.17, "percent_of_the_largest_component": 1.7}}}, "copper_calculated_likewise": {"Hall_coefficient_at_295_K_1e-10_m3_C": {"with_the_phonons'_scattering": {"r²SCAN": -0.399, "PBEsol": -0.389, "RPBE": -0.477}, "equal_mean_free_paths": {"r²SCAN": -0.357, "PBEsol": -0.358, "LAK": -0.35, "HSE06": -0.375}, "equal_relaxation_times": {"r²SCAN": -0.452, "PBEsol": -0.453, "LAK": -0.444, "HSE06": -0.472}}, "transverse_magnetoresistance_at_100_T_nm_percent": {"r²SCAN": 0.027, "PBEsol": 0.027, "LAK": 0.027, "HSE06": 0.028}}, "structure_in_r²SCAN": {"conventional_cell": {"lengths_A": [3.3424, 3.3424, 41.0174], "angles_deg": [90.0, 90.0, 120.0]}, "primitive_vectors_A": [[1.6712, 0.9649, 13.6725], [-1.6712, 0.9649, 13.6725], [0.0, -1.9298, 13.6725]], "fractional_sites": [["Zr", 0.3665, 0.3665, 0.3665], ["Zr", 0.6335, 0.6335, 0.6335], ["Al", 0.0891, 0.0891, 0.0891], ["Al", 0.9109, 0.9109, 0.9109], ["Al", 0.1891, 0.1891, 0.1891], ["Al", 0.8109, 0.8109, 0.8109], ["C", 0.0, 0.0, 0.0], ["C", 0.1363, 0.1363, 0.1363], ["C", 0.8637, 0.8637, 0.8637], ["C", 0.2662, 0.2662, 0.2662], ["C", 0.7338, 0.7338, 0.7338]]}, "notes_on_the_results": {"doubts": ["In r²SCAN its ρλ differs 3.8-fold between directions, so a polycrystal's Hall coefficient can lie far from this mean."]}, "run_times": ["r²SCAN relaxation of the crystal, with a search for lower electronic states, in our DFT code (11 atoms): 460 s on 32 vCPUs (Intel Xeon).", "r²SCAN Fermi sheets at 295 K, with their orbits in a magnetic field, in our DFT code (11 atoms): 114 s on 16 vCPUs (AMD EPYC).", "r²SCAN Fermi sheets at 0 K, with their orbits in a magnetic field, in our DFT code, 2 runs (11 atoms): 40 to 72 s each on 16 vCPUs (AMD EPYC, Intel Xeon).", "PBEsol Fermi sheets at 295 K, with their orbits in a magnetic field, in our DFT code (11 atoms): 90 s on 16 vCPUs (Intel Xeon).", "LAK Fermi sheets at 295 K, with their orbits in a magnetic field, in our DFT code (11 atoms): 211 s on 16 vCPUs (Intel Xeon).", "LAK Fermi sheets at 0 K, with their orbits in a magnetic field, in our DFT code (11 atoms): 56 s on 16 vCPUs (Intel Xeon).", "HSE06 Fermi sheets at 295 K, with their orbits in a magnetic field, in our DFT code (11 atoms): 173 s on 16 vCPUs (AMD EPYC).", "HSE06 Fermi sheets at 0 K, with their orbits in a magnetic field, in our DFT code (11 atoms): 124 s on 16 vCPUs (AMD EPYC).", "r²SCAN with spin–orbit coupling Fermi sheets at 295 K, with their orbits in a magnetic field, in our DFT code (11 atoms): 404 s on 16 vCPUs (Intel Xeon).", "r²SCAN with spin–orbit coupling Fermi sheets at 0 K, with their orbits in a magnetic field, in our DFT code (11 atoms): 106 s on 16 vCPUs (AMD EPYC)."]}